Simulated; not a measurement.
{"formula": "ZrRhBi", "space_group": "F-43m", "property": "piezoelectric response", "method": {"name": "r²SCAN, from the Berry phases and stresses of strained cells, the Born charges and the vibrations at Γ, at 0 K", "program": "dft", "known_error": "In our tests of r²SCAN on three crystals like wurtzite, d₃₃ was 2 to 20% from the measured one, and a soft crystal's coefficients, or those whose electrons' and atoms' parts largely cancel, can be much further off."}, "notes": ["The coefficients are the independent ones of one domain, in Voigt's notation, with x along a and y in the plane of a and b. e is for a held strain, and d for a free crystal. Both change sign in the inverted crystal.", "The values leave out spin–orbit coupling."], "caution": "The crystal's structure or ground state is in some doubt; see the notes after the results.", "values": {"largest_longitudinal_e_C_per_m2": 0.67, "largest_longitudinal_d_pC_per_N": 6.0, "largest_shear_d_pC_per_N": 10.5, "size_of_hydrostatic_d_pC_per_N": 0.0, "largest_longitudinal_g_mV_m_per_N": 27.5, "largest_thickness_coupling_k2_percent": 1.0, "largest_shear_thickness_coupling_k2_percent": 2.8, "largest_clamped_film_e31f_C_per_m2": 0.71, "largest_harvesting_figure_GPa": 2.3, "e_C_per_m2": {"e14": -0.58}, "d_pC_per_N": {"d14": -10.5}, "elastic_constants_GPa": {"C11": 214, "C12": 95.0, "C44": 55.5}}, "structure": {"cell": {"a": 6.406}, "sites": [["Zr", "4a", 0, 0, 0], ["Rh", "4c", 0.25, 0.25, 0.25], ["Bi", "4b", 0.5, 0.5, 0.5]], "relaxed_in": "r²SCAN", "starting_structure": "a calculated one, made by putting other elements into a structure from the Materials Project or the Crystallography Open Database and relaxing it with the learned potential PET-OMat"}, "ground_state": {"method": "r²SCAN", "program": "dft", "energy_above_hull_meV_per_atom": 0, "magnetic_order": "none"}, "notes_on_the_results": {"notes": ["The longitudinal e is largest in size along [111], at −0.67 C/m². Of that, −0.09 comes from the electrons with the atoms held, and −0.58 from the atoms' shifts, to which the vibration at 192 cm⁻¹ (56% Rh and 43% Zr, by kinetic energy) gives −0.37.", "A plate's most nearly longitudinal thickness vibration has a coupling k² of up to 1.0%, with the plate's normal along [111]. Along it, the static permittivity with the cell held is 24.1, and the stiffness against stretching is 209 GPa. A shear thickness vibration's k² is up to 2.8%, with the normal along [110]. Its motion is along (x, y, z) = (0.00, 0.00, 1.00), with an e of 0.58 C/m² in size and a stiffness at zero field of 55.5 GPa. The static permittivity along that normal is 24.1.", "In a film that its substrate holds in the plane, the transverse coefficient e₃₁,f, which is the charge on its faces for a stretch in the plane, is up to 0.71 C/m² in size, with the film's normal along (x, y, z) = (0.45, 0.45, 0.77). With that normal, e₃₁,f is +0.71 C/m² for a stretch along (x, y, z) = (0.71, −0.71, 0.00), against +0.36 for one across that. Of the +0.71, +0.09 comes from the electrons with the atoms held, and +0.62 from the atoms' shifts, to which the vibration at 192 cm⁻¹ (56% Rh and 43% Zr, by kinetic energy) gives +0.40. The harvesting figure e₃₁,f²/ε is up to 2.3 GPa, with the normal along (x, y, z) = (0.45, 0.45, 0.77), where the film's relative permittivity is 24.5.", "In size, the largest longitudinal d is 6.0 pC/N, along [111]. The largest voltage coefficient g of a plate with electrodes on its faces, which is d over the free crystal's permittivity, both along its normal, is 27.5 mV m/N, along [111]. The largest shear coefficient of any cut is 10.5 pC/N in size, with the field along [001], and the shear in the plane normal to the field. The crystal isn't polar, so an equal pressure on all sides gives no polarisation.", "The remaining notes are on the crystal's structure and ground state.", "Spin–orbit coupling narrows the gap in r²SCAN little, if at all. In our tests on such compounds of Pb, Bi or Po, that gap was typically 20 to 30% narrower than HSE06's, which may itself be too wide."]}, "run_times": {"this_property": ["r²SCAN DFPT Γ-point phonons, permittivity and Born charges with their ground state (3 atoms, 7×7×7 k-mesh, further k-points of its own for the field's response): 22 s on 4 vCPUs (Intel Xeon 6975P-C).", "r²SCAN single point with Berry-phase polarisation, 3 runs (3 atoms, 8×8×8 k-mesh): 10 to 17 s each on 4 vCPUs (Intel Xeon), summing to 39 s.", "Together these used 4.1 vCPU-minutes."]}}